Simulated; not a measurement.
{"formula": "TlNiUS3", "space_group": "Cmcm", "property": "magnetic ground state among collinear orders", "method": {"name": "r²SCAN", "program": "dft", "known_error": "On compounds of Ce, Yb and the actinides in our tests, it told rightly whether a magnet has a net moment or is an antiferromagnet in 29 of 41, and gave moments to 30 of 43 that have no magnetic order. Its competing phases and elements may have used any of our builds. Put on one zero, their energies agreed within 0.13 meV per atom in nine of ten, but about one magnetic run in fifty ended in another state."}, "notes": ["The moments are spins alone, and a site's is that within a sphere whose radius is about 0.4 of its atom's shortest bond.", "A label such as S1 counts that element's sites, in the structure's order.", "The values with spin–orbit coupling rest on a further run, with no atom moved and the spins started along c. All the others leave it out. A small change in an actinide's spin doesn't show that the coupling matters little.", "The polarisation is averaged over about 0.1 eV.", "A partly filled 5f shell has several states in r²SCAN, and a calculation can end in one that is up to 0.1 eV per atom above the lowest, with another gap and another ranking of the magnetic orders.", "The moments on uranium are the spins alone, without the orbital moment, which opposes the spin and is usually as large or larger. The real moments on uranium, and their order, may be quite different, or they may vanish.", "Without a U, r²SCAN can turn an insulating sulfide or selenide with moments into a metal, as r²SCAN did GaV₄S₈ in our tests, though most such metals had no gap in HSE06 either.", "r²SCAN can give a metal moments that are too large, or that the real one lacks, and can choose the wrong order."], "caution": "Some of these results are doubtful; see the notes after them.", "structure": {"cell": {"a": 3.88, "b": 14.087, "c": 10.229}, "sites": [["Tl", "4c", 0, 0.2541, 0.25], ["Ni", "4c", 0, 0.5319, 0.25], ["U", "4a", 0, 0, 0], ["S", "4c", 0, 0.9458, 0.25], ["S", "8f", 0, 0.3773, 0.5673]], "relaxed_in": "r²SCAN", "starting_structure": "a calculated one from the Open Quantum Materials Database"}, "values": {"magnetic_order": "ferrimagnetic", "kind_of_order_is_decided_in_this_method": false, "net_moment_μB_per_formula_unit": 1.0, "magnetisation_T": 0.083, "site_moments_μB": {"Ni": -0.7, "U": 1.71, "S1": -0.1, "S2": -0.07}, "spin_polarisation_at_fermi_level_percent": 100, "whole_band_gap_of_the_insulating_spin_eV": 1.39, "with_spin_orbit": {"sizes_of_spin_moments_μB": {"Ni": 0.65, "U": 1.56}, "net_spin_moment_μB_per_formula_unit": 0.91}, "without_it_on_the_same_k_points": {"sizes_of_spin_moments_μB": {"Ni": 0.7, "U": 1.72}, "net_spin_moment_μB_per_formula_unit": 1.0}, "list_of_orders": [{"order": "spins opposed in all of the Ni–U pairs at 3.24 Å, none of the U–U pairs at 3.88 Å, none at 5.11 Å, none of the Ni–Ni pairs at 5.19 Å and none of the Ni–U pairs at 7.07 Å", "energy_meV_per_magnetic_atom": -0.2}, {"order": "the ground state's order (spins opposed in all of the Ni–U pairs at 3.24 Å, none of the U–U pairs at 3.88 Å, none at 5.11 Å, none of the Ni–Ni pairs at 5.19 Å and all of the Ni–U pairs at 7.07 Å)", "energy_meV_per_magnetic_atom": 0}, {"order": "spins opposed in half of the Ni–U pairs at 3.24 Å, none of the U–U pairs at 3.88 Å, all at 5.11 Å, none of the Ni–Ni pairs at 5.19 Å and half of the Ni–U pairs at 7.07 Å (0.5 μB on Ni)", "energy_meV_per_magnetic_atom": 24}]}, "ground_state": {"method": "r²SCAN", "program": "dft", "energy_above_hull_meV_per_atom": 0}, "notes_on_the_results": {"notes": ["By their coarse meshes of k-points, the list's energies can be several meV off.", "The magnetic order is undecided, since the lowest states are too close to rank with confidence. One of them has opposed spins and no net moment, and the values are for another. Spins are opposed in all of the Ni–U pairs at 3.24 Å and in none of the Ni–Ni pairs at 3.88 Å. The pairs that S bridges at over 140° are U–S–U at 5.11 Å (147°), all parallel.", "No state is clearly lower than this one, of those found from 14 collinear starts. The list's distances and energies, per Ni or U atom, are from rougher runs with fewer k-points, on the structure relaxed from parallel spins. With the two compared states relaxed and with the full k-points, the lowest of them lies 0.2 meV per Ni or U atom below this state, which is too little to count. Some spins of a parallel start turned over by themselves, so there is no relaxed parallel state to compare with. The list leaves out further states, from +28 up.", "It is a half-metal, with its gap in the minority spin. r²SCAN puts the filled 5f levels of uranium too high and the empty ones too low, which can close a gap, and then makes its magnetic order and spin polarisation unreliable."]}}